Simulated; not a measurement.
{"formula": "Th2Se5", "space_group": "Pbcn", "property": "point defect", "of": {"defect": "P on Se's site", "site": ["Se", "8d", 0.1325, 0.3927, 0.1162]}, "method": {"name": "HSE06 supercell at one k-point, with the atoms held where r²SCAN left them after a search in PBEsol, and corrected for its size", "program": "VASP 6.6.1, with our DFT code for the band gap and the permittivities, and pydefect 0.10.1 for the correction"}, "notes": ["Only the nearest neighbours are listed, so longer bonds may be left out.", "A shallow level's depth isn't the hybrid's own, since the model takes its mass and permittivity from the study in r²SCAN."], "caution": "Some of these results are doubtful; see the notes after them.", "structure": {"cell": {"a": 8.029, "b": 10.722, "c": 8.041}, "sites": [["Th", "8d", 0.262, 0.1471, -0.0129], ["Se", "4c", 0, 0.7496, 0.25], ["Se", "8d", 0.11, 0.1021, 0.3596], ["Se", "8d", 0.1325, 0.3927, 0.1162]], "relaxed_in": "r²SCAN", "starting_structure": "a measured one from the Crystallography Open Database"}, "values": {"host_band_gap_eV": 1.36, "stable_charges": [0, -1], "transition_levels": [{"charges": "0/-1", "above_valence_band_eV": 0.0, "below_conduction_band_eV": 1.36, "kind": "shallow acceptor"}]}, "ground_state": {"method": "r²SCAN", "program": "our DFT code", "energy_above_hull_meV_per_atom": 0, "magnetic_order": "none"}, "notes_on_the_results": {"notes": ["Charges from +1 to −1 were calculated, in a supercell of 56 atoms whose images lie 11.4 Å apart. There, at one mean-value k-point, away from Γ, VASP relaxed eleven defect structures with PBEsol, and then, with r²SCAN, the best at each charge that the defect held. A relaxation stops, often at its first step in the second functional, once it is predicted to gain under 4 meV more in the first or 8 meV in the second, and that gain is counted. One that runs out of steps may have up to 50 meV left. The size correction (after Kumagai and Oba) uses a static permittivity of 19 to 90 by axis. Of three sites it is on the one that is lowest at a charge of −1, by 0.00 and 0.76 eV in PBEsol. Its other charges were started only there, and on another site its levels may differ.", "VASP then ran HSE06 on two of the defect's structures and on the perfect cell, with the atoms held. Those are the states that were stable in r²SCAN or might become so, and the hybrid hasn't tested any other charge. The valence-band top is the perfect cell's highest level, moved by r²SCAN's step from its k-point to the true top, and the gap of 1.4 eV is HSE06's by our DFT code. These values leave out spin–orbit coupling, which narrows the ground state's gap by 0.03 eV.", "As the Fermi level rises through the gap, the defect's charge goes from 0 to −1. (0/−1) is shallow: no deeper state of its hole was found, and a hydrogen-like model with a calculated band mass of 0.25 free-electron masses binds it by under 0.01 eV. No positive state was found to be stable in the gap.", "Counting from the valence-band top, the study from r²SCAN's energies, in the same gap, has (0/−1) shallow, under 0.01 eV from the valence-band top by a hydrogen-like model.", "At a charge of −1, it has 4 Se at 2.54 to 3.57 Å and 4 Th at 2.97 to 3.10 Å, where Se had 4 Se at 2.92 to 3.50 Å and 4 Th at 3.02 to 3.13 Å.", "Much of the conduction-band bottom lies on Th, whose 5f levels r²SCAN misplaces, so the defect's levels are less sure than usual.", "The remaining notes are on the crystal's structure and ground state.", "At its size, the gap in r²SCAN is typically 20 to 40% too narrow, by our tests, and can be under half the real one."], "on_the_method": {"known_error": "Only two deep acceptors' levels were checked, which were 0.06 and 0.13 eV deeper than measured."}}, "run_times": {"this_property": ["Our DFT code, r²SCAN single point (28 atoms, 3×3×3 k-mesh): 20 s on 4 vCPUs (Intel Xeon).", "Our DFT code, r²SCAN single point (28 atoms, 72 k-points): 17 s on 16 vCPUs (AMD EPYC).", "Our DFT code, HSE06 single point with band energies (28 atoms, 24 k-points, bands at 4 k-points): 80 min on 32 vCPUs (Intel Xeon).", "Our DFT code, r²SCAN single point with band energies (28 atoms, 36 k-points, bands at 4 k-points): 14 s on 16 vCPUs (AMD EPYC).", "Our DFT code, r²SCAN DFPT Γ-point phonons, permittivity and Born charges with their ground state (28 atoms, 36 k-points, 800-point k-mesh for the field's response in a reduced basis): 44 min on 32 vCPUs (Intel Xeon).", "pydefect, finite-size charge corrections, 22 runs: 2 to 6 s each on 4 vCPUs, summing to 67 s.", "Its runs, timed or not, include those on the perfect crystal, and the semilocal search for the defect's structures."]}}